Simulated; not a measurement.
{"material": "amorphous SiO₂/largely crystalline HfO₂ with an oxide layer of 75% Sn and 25% Ga", "family": "dipole layers between amorphous silica and largely crystalline hafnia", "design": {"dopant": "Sn", "codopant": "Ga", "share": 25}, "added_cations_1e14_per_cm2": {"Ga": 1.81, "Sn": 5.44}, "method": "Learned potentials made this structure. NEP89 quenched the two films, and PET-MAD relaxed them, and then, with every mass set to 25 u, melted the middle of the stack at 5000 K, held it at 3200 K for 4.5 ps, cooled it to 1400 K in 9 ps and then to 100 K, and relaxed it. r²SCAN at 500 eV (PAW, Γ point, dipole correction) then relaxed it for up to 12 steps, towards 0.12 eV/Å. Atoms tagged 0 stayed where the potentials put them, and those tagged 2 moved as one body. The undoped stacks' and crystalline oxides' values were calculated beforehand in the DFT code, with the same PAW files. A threshold shift is the vacuum step of a blank, which is the same stack with a layer of HfO₂, less this stack's.", "check_against_measurements": "This method missed its check: for six elements, differences between mean shifts were 0.32 V off, where 0.25 was allowed and predicting no change gives 0.44. That supports a large change's direction, and not its size. The other quantities are unchecked. No measured shift was compared for Ga. No measured shift was compared for Sn.", "limits": "There is no silicon channel, gate metal or fixed charge, and the layer was put at the interface by hand. The potentials have no explicit long-range electrostatics. PET-MAD's energies favour large dipoles more than r²SCAN's do, so it probably exaggerates differences between layers. The slab's free faces can set its gap. The melt's height is fixed by an assumed volume for each oxide, which the added thickness mostly repeats.", "note": "This is one small glass. Its step scatters from glass to glass by 0.6 to 1.2 V, depending on the layer, so only the mean of many is a prediction. A state's shares are as the DFT code divides it among the atoms, and another division would give other shares.", "zero_of_the_shifts": "The blank only adds HfO₂ to HfO₂, which should shift nothing, yet its vacuum step lies 0.26 ± 0.05 V from that of the stack with no layer, for an unknown cause. So the zero of these shifts is unsure by about that much, and those from the blank were mostly more negative than the measured ones.", "threshold_shift_of_all_cells_V": {"mean": 0.114, "standard_error": 0.069, "cells": 120, "mean_from_the_stack_with_no_layer": 0.375}, "r2SCAN": {"vacuum_step_hafnia_less_silica_eV": -2.559, "slab_gap_eV": 2.261, "highest_filled_state_shares": {"O": 0.95, "Si": 0.03, "Hf": 0.0, "Ga": 0.01, "Sn": 0.0}, "lowest_empty_state_shares": {"O": 0.56, "Si": 0.01, "Hf": 0.05, "Ga": 0.02, "Sn": 0.36}, "threshold_shift_V": 1.825, "largest_force_left_eV_per_angstrom": 0.081, "dopants": {"Ga": {"effective_coordination_number": 3.71, "oxygen_bond_angstrom": 1.836, "share_of_its_oxygens_on_Si": 0.5, "share_of_its_oxygens_on_Hf": 0.25}, "Sn": {"effective_coordination_number": 4.59, "oxygen_bond_angstrom": 2.014, "share_of_its_oxygens_on_Si": 0.29, "share_of_its_oxygens_on_Hf": 0.58}}, "Si_O_Si_bridges": 42, "oxygens_on_one_Si": 12, "O_O_bonds": 0}, "structure_from_the_learned_potentials": {"cell_angstrom": [10.5, 10.5, 29.0], "elements": "O O Si O O O O O O O Si O O O Si Si O O Si Si O O Si Si O O Si O Si Si O Si Si Si Si Si O Si Si O Si O Si O O O O O Si O O O O O O Si O O O O O O O Si O O Si O O O O O O Hf Hf Hf O O O Hf O O O O O Hf O O O Hf Hf Hf O O O Hf O O O O O Hf O O O O O O O Hf O O O O Hf O Hf O O Hf Hf O O O Hf O O O O O Hf O Hf Hf Hf Hf O Hf O O O Hf O Hf O Ga Ga O O O O O O O Sn O Sn O O O O Sn O Sn Sn O Sn", "tags": "10100010110100101111011010000011100011111111101011110000100000100001011122112221211122111112122221211212212122121111121221112222222111121112222111111111111111111111111", "positions_angstrom": [[8.685, 8.538, 10.097], [10.096, 2.97, 6.063], [1.234, 9.626, 10.996], [10.276, 7.886, 8.187], [8.275, 9.634, 7.543], [0.673, 5.413, 7.305], [8.101, 4.892, 10.397], [6.567, 9.819, 5.398], [1.11, 6.217, 9.712], [7.045, 2.002, 12.682], [7.968, 6.648, 6.412], [0.693, 9.189, 15.175], [10.433, 0.871, 7.608], [6.603, 4.826, 8.404], [4.502, 7.942, 13.616], [10.237, 1.318, 6.053], [1.845, 1.658, 14.811], [3.245, 10.353, 16.508], [6.976, 1.287, 14.151], [1.781, 6.562, 11.147], [8.426, 7.992, 5.556], [5.88, 1.317, 10.394], [7.279, 1.375, 11.191], [3.906, 7.888, 7.962], [3.39, 6.337, 11.012], [9.047, 0.356, 5.429], [1.273, 0.52, 8.439], [5.052, 3.951, 6.583], [8.095, 9.594, 5.93], [8.754, 8.41, 8.495], [5.627, 3.932, 10.588], [4.627, 7.361, 10.764], [4.897, 2.566, 10.15], [2.573, 0.771, 5.899], [4.541, 2.48, 7.034], [5.128, 10.182, 6.063], [1.578, 8.147, 11.435], [2.208, 1.746, 11.082], [8.884, 9.284, 11.541], [8.933, 8.405, 12.903], [6.566, 5.102, 9.992], [4.931, 8.265, 12.077], [1.863, 2.935, 13.857], [3.62, 2.481, 11.09], [3.208, 3.796, 14.04], [2.347, 10.496, 7.334], [7.72, 2.344, 15.118], [4.578, 6.407, 7.813], [9.1, 3.639, 10.039], [8.306, 2.224, 10.276], [5.978, 6.528, 10.432], [7.704, 10.365, 11.484], [7.896, 7.128, 7.981], [5.435, 1.147, 6.745], [3.135, 2.264, 6.237], [9.962, 4.317, 7.026], [9.406, 9.259, 18.385], [4.354, 2.448, 8.64], [2.32, 7.533, 7.724], [6.473, 6.124, 6.055], [8.878, 5.3, 6.302], [1.109, 0.936, 5.218], [4.225, 8.327, 9.497], [0.96, 6.769, 8.199], [9.624, 3.639, 8.472], [4.681, 8.892, 6.949], [5.628, 5.337, 7.206], [1.6, 1.729, 9.533], [3.78, 10.468, 5.139], [10.295, 10.1, 11.568], [2.344, 0.181, 11.493], [1.119, 9.726, 9.384], [5.767, 5.636, 21.85], [7.022, 2.134, 23.431], [8.414, 3.758, 18.431], [5.873, 2.138, 19.647], [8.49, 5.638, 22.037], [5.768, 2.134, 21.849], [5.73, 0.385, 23.806], [3.386, 4.048, 18.508], [5.728, 7.391, 23.806], [10.351, 5.828, 17.937], [3.056, 8.601, 13.91], [7.217, 7.654, 19.476], [0.475, 3.886, 23.798], [9.606, 7.386, 22.324], [1.506, 2.472, 12.352], [9.586, 2.056, 18.286], [1.712, 3.615, 19.491], [3.54, 7.377, 18.268], [0.429, 9.27, 19.763], [7.024, 9.133, 23.431], [9.823, 0.396, 20.29], [3.242, 2.137, 22.046], [5.77, 9.131, 21.848], [9.604, 3.886, 22.323], [0.476, 0.386, 23.799], [10.12, 7.325, 20.085], [8.492, 9.135, 22.038], [7.588, 5.612, 18.245], [2.436, 5.98, 19.185], [4.354, 7.389, 22.336], [1.128, 5.8, 12.375], [8.171, 7.384, 23.854], [2.916, 3.886, 23.858], [2.41, 4.41, 16.652], [5.728, 3.888, 23.806], [9.77, 3.919, 20.1], [8.169, 3.886, 23.85], [1.767, 9.135, 23.431], [4.567, 3.965, 20.192], [0.474, 7.386, 23.799], [7.143, 0.406, 19.594], [5.437, 1.074, 14.649], [6.08, 5.712, 19.689], [9.07, 4.265, 16.409], [0.554, 1.928, 19.673], [0.518, 5.63, 21.842], [0.612, 6.585, 15.089], [1.768, 5.634, 23.43], [7.023, 5.636, 23.431], [8.525, 7.731, 16.2], [4.628, 0.374, 20.198], [3.215, 6.981, 16.286], [9.605, 0.387, 22.325], [3.24, 9.139, 22.046], [2.916, 0.387, 23.861], [3.24, 5.638, 22.044], [0.515, 2.134, 21.844], [8.171, 0.385, 23.853], [4.356, 0.387, 22.337], [4.184, 2.136, 18.36], [9.078, 9.034, 14.812], [8.77, 7.301, 18.081], [6.02, 9.233, 19.735], [4.356, 3.888, 22.334], [7.071, 2.334, 17.943], [3.211, 0.219, 18.609], [2.037, 8.763, 18.61], [0.517, 9.131, 21.844], [8.488, 2.135, 22.037], [1.769, 2.136, 23.43], [2.914, 7.386, 23.859], [0.643, 5.476, 19.769], [7.736, 10.376, 14.308], [10.197, 4.738, 12.694], [1.939, 7.8, 15.038], [5.842, 4.634, 15.691], [6.738, 9.985, 17.106], [1.856, 0.366, 20.124], [5.524, 8.517, 14.753], [0.525, 3.85, 14.286], [4.636, 9.131, 18.239], [10.217, 3.784, 11.153], [8.306, 0.542, 17.753], [4.756, 5.602, 18.136], [3.983, 5.169, 15.227], [4.443, 6.329, 13.738], [9.572, 0.277, 16.147], [1.482, 1.171, 17.868], [8.609, 5.144, 13.526], [5.155, 10.07, 15.872], [7.032, 3.854, 19.961], [1.131, 0.416, 16.059], [7.626, 4.276, 14.936], [4.689, 7.372, 20.154], [0.456, 4.94, 16.057]]}, "structure_after_r2SCAN": {"cell_angstrom": [10.5, 10.5, 29.0], "elements": "O O Si O O O O O O O Si O O O Si Si O O Si Si O O Si Si O O Si O Si Si O Si Si Si Si Si O Si Si O Si O Si O O O O O Si O O O O O O Si O O O O O O O Si O O Si O O O O O O Hf Hf Hf O O O Hf O O O O O Hf O O O Hf Hf Hf O O O Hf O O O O O Hf O O O O O O O Hf O O O O Hf O Hf O O Hf Hf O O O Hf O O O O O Hf O Hf Hf Hf Hf O Hf O O O Hf O Hf O Ga Ga O O O O O O O Sn O Sn O O O O Sn O Sn Sn O Sn", "tags": "10100010110100101111011010000011100011111111101011110000100000100001011122112221211122111112122221211212212122121111121221112222222111121112222111111111111111111111111", "positions_angstrom": [[8.676, 8.529, 10.09], [10.096, 2.97, 6.063], [1.191, 9.641, 10.997], [10.276, 7.886, 8.187], [8.275, 9.634, 7.543], [0.673, 5.413, 7.305], [8.104, 4.872, 10.402], [6.567, 9.819, 5.398], [1.138, 6.217, 9.717], [6.945, 1.932, 12.686], [7.968, 6.648, 6.412], [0.723, 9.17, 14.872], [10.433, 0.871, 7.608], [6.603, 4.826, 8.404], [4.611, 7.856, 13.532], [10.237, 1.318, 6.053], [1.869, 1.748, 14.787], [3.183, 10.279, 16.332], [6.967, 1.19, 14.146], [1.798, 6.601, 11.14], [8.426, 7.992, 5.556], [5.973, 1.315, 10.288], [7.302, 1.359, 11.19], [3.906, 7.888, 7.962], [3.411, 6.405, 11.049], [9.047, 0.356, 5.429], [1.273, 0.52, 8.439], [5.052, 3.951, 6.583], [8.095, 9.594, 5.93], [8.754, 8.41, 8.495], [5.634, 3.915, 10.594], [4.671, 7.386, 10.736], [4.94, 2.538, 10.126], [2.573, 0.771, 5.899], [4.541, 2.48, 7.034], [5.128, 10.182, 6.063], [1.516, 8.162, 11.426], [2.262, 1.71, 11.052], [8.869, 9.261, 11.52], [8.905, 8.318, 12.833], [6.571, 5.084, 9.987], [5.063, 8.284, 12.034], [1.852, 2.966, 13.758], [3.713, 2.355, 11.123], [3.184, 3.854, 13.896], [2.347, 10.496, 7.334], [7.811, 2.238, 15.045], [4.578, 6.407, 7.813], [9.132, 3.648, 10.034], [8.401, 2.222, 10.385], [5.993, 6.516, 10.409], [7.697, 10.346, 11.5], [7.896, 7.128, 7.981], [5.435, 1.147, 6.745], [3.135, 2.264, 6.237], [9.962, 4.317, 7.026], [9.391, 9.185, 18.243], [4.354, 2.448, 8.64], [2.32, 7.533, 7.724], [6.473, 6.124, 6.055], [8.878, 5.3, 6.302], [1.109, 0.936, 5.218], [4.24, 8.349, 9.489], [0.96, 6.769, 8.199], [9.624, 3.639, 8.472], [4.681, 8.892, 6.949], [5.628, 5.337, 7.206], [1.65, 1.724, 9.518], [3.78, 10.468, 5.139], [10.263, 10.106, 11.602], [2.329, 0.155, 11.506], [1.068, 9.745, 9.394], [5.778, 5.582, 21.638], [7.032, 2.08, 23.22], [8.404, 3.709, 18.262], [5.874, 2.083, 19.454], [8.501, 5.584, 21.825], [5.778, 2.08, 21.638], [5.74, 0.331, 23.595], [3.364, 3.967, 18.301], [5.739, 7.337, 23.594], [10.313, 5.746, 17.796], [3.102, 8.389, 13.726], [7.198, 7.582, 19.332], [0.486, 3.832, 23.586], [9.617, 7.332, 22.113], [1.515, 2.467, 12.273], [9.609, 2.036, 18.082], [1.719, 3.556, 19.339], [3.513, 7.29, 18.046], [0.439, 9.208, 19.564], [7.035, 9.079, 23.22], [9.836, 0.35, 20.075], [3.253, 2.083, 21.834], [5.781, 9.077, 21.636], [9.615, 3.832, 22.112], [0.486, 0.332, 23.587], [10.128, 7.268, 19.901], [8.502, 9.081, 21.826], [7.547, 5.556, 18.063], [2.436, 5.911, 18.993], [4.365, 7.335, 22.124], [1.163, 5.865, 12.412], [8.182, 7.33, 23.643], [2.927, 3.832, 23.646], [2.325, 4.329, 16.537], [5.739, 3.834, 23.595], [9.766, 3.864, 19.91], [8.18, 3.832, 23.638], [1.778, 9.081, 23.22], [4.561, 3.919, 19.986], [0.485, 7.332, 23.587], [7.18, 0.391, 19.524], [5.456, 1.017, 14.745], [6.044, 5.66, 19.475], [9.047, 4.224, 16.262], [0.566, 1.876, 19.473], [0.529, 5.576, 21.63], [0.458, 6.626, 15.078], [1.779, 5.58, 23.218], [7.034, 5.582, 23.219], [8.457, 7.681, 16.094], [4.632, 0.277, 19.971], [3.17, 6.84, 16.064], [9.616, 0.333, 22.114], [3.25, 9.085, 21.834], [2.926, 0.333, 23.649], [3.251, 5.584, 21.832], [0.525, 2.08, 21.632], [8.182, 0.331, 23.641], [4.367, 0.333, 22.125], [4.167, 2.059, 18.174], [9.097, 8.941, 14.716], [8.744, 7.223, 17.943], [6.058, 9.225, 19.44], [4.367, 3.834, 22.123], [7.089, 2.24, 17.788], [3.181, 0.148, 18.423], [2.038, 8.685, 18.427], [0.528, 9.077, 21.632], [8.499, 2.081, 21.826], [1.78, 2.082, 23.218], [2.925, 7.332, 23.647], [0.656, 5.405, 19.587], [7.691, 10.262, 14.31], [10.202, 4.805, 12.605], [1.874, 7.684, 14.773], [5.853, 4.429, 15.551], [6.725, 9.909, 17.202], [1.872, 0.311, 19.956], [5.527, 8.433, 14.754], [0.503, 3.863, 14.169], [4.613, 9.056, 17.949], [10.304, 3.873, 11.078], [8.367, 0.483, 17.63], [4.736, 5.522, 17.899], [4.066, 5.138, 15.073], [4.729, 6.246, 13.626], [9.622, 0.158, 16.028], [1.434, 1.053, 17.703], [8.577, 5.12, 13.407], [5.16, 9.956, 15.88], [7.017, 3.801, 19.77], [1.168, 0.339, 15.85], [7.637, 4.156, 14.773], [4.662, 7.328, 19.906], [0.429, 4.901, 15.926]]}, "run_times": ["melt and quench of 2 cells with the learned potential PET-MAD, 64 runs (167 atoms): 2,105 to 6,058 s each on 4 vCPUs (AMD EPYC, Intel Xeon).", "r²SCAN relaxation, 128 runs (167 atoms): 113 to 1,350 s each on 16 vCPUs (AMD EPYC, Intel Xeon).", "HSE06 single point, 4 runs (167 atoms): 551 to 1,048 s each on 16 vCPUs (Intel Xeon)."]}